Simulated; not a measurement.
{"formula": "FrK4H5", "space_group": "C2/m", "property": "spin–orbit splittings at the band edges", "method": {"name": "r²SCAN with spin–orbit coupling", "program": "dft", "known_error": "In our tests on 11 semiconductors with no atom heavier than tellurium, r²SCAN's split-off energies were typically 5% under the measured ones (in Carrier and Wei, arXiv:cond-mat/0403409), while its gaps are usually too narrow, and its spin splittings have had only one test against measurement (Sakano et al., arXiv:1205.3005)."}, "notes": ["The bands, and so the gap, were made self-consistent with spin–orbit coupling, with no atom moved.", "The crystal has an inversion, which with time reversal keeps every level twofold, so no band's spins are split.", "Coordinates of k are in the reciprocal axes of the conventional cell.", "The remaining notes are on the crystal's structure and ground state.", "Nearly all the compounds of Fr from which the hull is built are copies of like elements' compounds, so a missing competing phase is likelier than usual.", "The gap in r²SCAN+rVV10 is typically 20 to 30% too narrow, by our tests."], "values": {"r²SCAN_gap_without_the_coupling_eV": 3.13, "r²SCAN_gap_with_the_coupling_eV": 3.12, "valence_top_at": "zone-boundary point k = (0, 0, 0.5)", "conduction_bottom_at": "zone-boundary point k = (0.5, 0.5, −0.5)", "valence_spin_splitting_meV": 0, "valence_spin_splitting_coefficient_α_eV_Å": 0, "conduction_spin_splitting_meV": 0, "conduction_spin_splitting_coefficient_α_eV_Å": 0}, "structure": {"cell": {"a": 13.542, "b": 4.083, "c": 10.101, "beta": 119.25}, "sites": [["Fr", "2a", 0, 0, 0], ["K", "4i", 0.199, 0, 0.7916], ["K", "4i", 0.4003, 0, 0.5931], ["H", "2c", 0, 0, 0.5], ["H", "4i", 0.2078, 0, 0.3184], ["H", "4i", 0.3877, 0, 0.1175]], "relaxed_in": "r²SCAN+rVV10", "starting_structure": "a guess, made by putting other elements into another crystal's structure, with its cell estimated from like compounds, by learned potentials and a fit to DFT's volumes"}, "ground_state": {"method": "r²SCAN+rVV10", "program": "dft", "energy_above_hull_meV_per_atom": 20, "magnetic_order": "none"}, "notes_on_the_results": {"notes": ["Without the coupling, neither edge is a threefold level that lies clear of the other bands, so no split-off energy is given."]}, "run_times": {"this_property": ["r²SCAN single point, 2 runs (10 atoms): 11 s (48 k-points) and 12 s (144 k-points) on 4 vCPUs (Intel Xeon).", "r²SCAN single point with band energies (10 atoms, 48 k-points, bands at 84 k-points): 9 s on 16 vCPUs (Intel Xeon).", "r²SCAN single point with band energies, 2 runs (10 atoms, 48 k-points): 8 s (bands at 17 k-points) and 17 s (bands at 36 k-points) on 4 vCPUs (Intel Xeon).", "r²SCAN+SOC single point with band energies (10 atoms, 48 k-points, with a search for the band edges over many further k-points): 96 s on 16 vCPUs (Intel Xeon).", "Together these used 31 vCPU-minutes."]}}